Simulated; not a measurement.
{"formula": "NiPdZn4", "space_group": "C2/m", "property": "optical response and colour of a metal", "method": {"name": "r²SCAN", "program": "dft", "known_error": "In our tests on 21 metals, its reflectance near 633 nm missed the measured one by 4 percentage points in the median, but by 19 to 28 in copper, TiN and AuAl₂, and in an earlier test by 38 in VN."}, "notes": ["The spectrum is that of independent particles, without local fields or spin–orbit coupling. The free electrons' damping isn't calculated, but taken as 0.1 eV. The transitions between bands are smeared by 0.1 eV, and their lifetimes, which would smooth peaks and dips, are left out.", "A reflectance is a flat surface's at normal incidence, and the colour is that of its mirror reflection in daylight. They and ε are means over polarisations. The film is free-standing and has that mean ε, and the sunlight is AM1.5G. The sphere is far smaller than the wavelength, and a value for a range is a mean over photon energy. The dip is the lowest clear local minimum from 390 to 750 nm, and its place is only rough.", "The lowest plasmon is taken as the first energy at which ε₁ rises through zero with an ε₂ under 2, or under 5 if that zero is sharp. The strongest peak of energy loss can lie far higher. Over 8 eV ε₁ often grazes zero, so the plasmon can be many eV wide, and another zero could have counted. Its energy hasn't been tested against measurement."], "values": {"unscreened_plasma_energy_of_free_electrons_eV": 7.36, "least_unscreened_plasma_energy_over_polarisations_eV": 5.91, "polarisation_of_plasmon_and_onset": "in the direction in which the crystal conducts best", "lowest_plasmon_eV": 13.63, "interband_onset_eV": null, "reflectance_percent": {"450 nm": 53, "550 nm": 57, "633 nm": 62, "650 nm": 63}, "permittivity_at_633_nm": {"ε1": -6.6, "ε2": 14}, "dip_in_reflectance": {"wavelength_nm": 440, "reflectance_percent": 53}, "interband_ε2": {"0.5 eV": 53, "0.75 eV": 29, "1 eV": 15, "1.25 eV": 11, "1.5 eV": 10, "2 eV": 13, "3 eV": 15, "5 eV": 7.3}, "plasmonic_quality_−ε1/ε2_at_633_nm": 0.48, "colour_CIELAB": {"L*": 80, "a*": 3, "b*": 4, "C*": 5}, "sunlight_absorbed_by_an_opaque_piece_percent": 30, "daylight_through_a_10_nm_film_percent": 31, "width_of_hyperbolic_range_eV": 0.0, "absorption_of_a_small_sphere_in_water_um2_per_um3": {"400 to 700 nm": 18, "700 to 1350 nm": 4.5}, "mean_interband_ε2_from_800_to_2500_nm": 21}, "structure": {"cell": {"a": 8.497, "b": 3.589, "c": 5.448, "beta": 108.57}, "sites": [["Ni", "2a", 0, 0, 0], ["Pd", "2c", 0, 0, 0.5], ["Zn", "4i", 0.3348, 0, 0.1588], ["Zn", "4i", 0.3392, 0, 0.6802]], "relaxed_in": "r²SCAN", "starting_structure": "a calculated one from the Alexandria database"}, "ground_state": {"method": "r²SCAN", "program": "dft", "energy_above_hull_meV_per_atom": 52, "magnetic_order": "none"}, "notes_on_the_results": {"notes": ["The free electrons' plasma energy is 7.36 eV (8.0 nearly perpendicular to the bc plane, 8.0 along b and 5.9 at 4° from c). The plasmon is given for light polarised in the direction in which the crystal conducts best. That polarisation's ε₁ first rises through zero at 4.34 eV, but with an ε₂ of 8.1 that is too damped to count as a plasmon. The lowest zero that is sharp, or has little loss, is the plasmon at 13.63 eV.", "Up to 8 eV, the mean ε₂ of the transitions between bands has a local peak of 15 at 3.0 eV. For light polarised in the direction in which the crystal conducts best, the ε₂ of the transitions between bands is already over 1 at 0.3 eV, the lowest energy that is looked at, so no onset is given. A clear window, in which it stays under 1 just above the plasmon, is looked for only where the plasmon lies under 5 eV.", "At 633 nm, by axis, ε is −12 + 13i along b, −10 + 10i perpendicular to the bc plane and 2.2 + 18i along c. Depending on the polarisation, the reflectance runs from 50 to 69%, a contrast of 19 points.", "The absorption of a small sphere of it in water has no strong, clear peak between 0.5 and 5 eV, but rises to 74 μm² per μm³ by 5 eV. The sphere's plasmon needs ε₁ near −3.5 and a small ε₂.", "From 1.58 eV to 2.94 eV, ε₁ is negative for one polarisation and positive for another, and that is the widest of several such stretches. But to count as hyperbolic it has to be larger in size than ε₂ in both, and no such range is 0.05 eV wide. Within that stretch it comes nearest at 2.80 eV, where ε is −6.2 + 11i along b and 3.7 + 18i along c."]}, "run_times": {"this_property": ["r²SCAN single point with independent-particle optics (6 atoms, 800 k-points, 400-point k-mesh for the optics, 80 bands, k·p interpolation between the k-points): 2.1 min on 4 vCPUs (Intel Xeon)."]}}